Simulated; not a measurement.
{"formula": "InRhBr6", "space_group": "C2", "property": "band gap", "method": {"name": "HSE06, without phonons or spin–orbit coupling, but for the values that name the coupling", "program": "dft", "known_error": "In our tests on 13 compounds of Ru, Rh or Os without moments, to which it gave under 2.3 eV, HSE06's gap was always wider than the measured one, by 0.35 eV on average."}, "notes": ["If this gap lies between the filled and the empty d levels of Rh, excitations within that shell can absorb light far below it.", "HSE06's band edges were sought on its k-mesh, at points where the ground state's bands lie at or near their edges, and where its own levels pointed to a narrower gap. So a place that symmetry doesn't fix is usually taken from those bands, and is only rough.", "Coordinates of k are in the reciprocal axes of the conventional cell."], "structure": {"cell": {"a": 6.558, "b": 11.318, "c": 6.486, "beta": 108.98}, "sites": [["In", "2a", 0, 0, 0], ["Rh", "2a", 0, 0.6665, 0], ["Br", "4c", 0.2261, 0.8217, 0.241], ["Br", "4c", 0.2328, 0.665, 0.7642], ["Br", "4c", 0.2329, 0.513, 0.2388]], "relaxed_in": "r²SCAN+rVV10", "starting_structure": "a calculated one from the Open Quantum Materials Database"}, "values": {"band_gap_eV": 2.87, "gap_type": "indirect", "valence_top_at": "zone-boundary point k = (0.5, 0.5, −0.5)", "conduction_bottom_at": "zone-boundary point k = (0, 1, 0.5)", "least_direct_gap_eV": 3.04, "least_direct_gap_at": "near k = (0.44, 0.05, −0.44)", "band_gap_with_spin_orbit_eV": 2.84}, "ground_state": {"method": "r²SCAN+rVV10", "program": "dft", "energy_above_hull_meV_per_atom": 0, "band_gap_eV": 1.77, "magnetic_order": "none"}, "notes_on_the_results": {"notes": ["The gap with spin–orbit coupling is HSE06's, less the 0.03 eV that the coupling takes from the gap in r²SCAN on this structure."]}, "run_times": {"this_property": ["HSE06 single point with band energies (8 atoms, 36 k-points, bands at 7 k-points): 10 s on 16 vCPUs (AMD EPYC).", "r²SCAN single point, 2 runs (8 atoms): 11 s (36 k-points) and 32 s (192 k-points) on 4 vCPUs (Intel Xeon).", "r²SCAN single point with band energies, 2 runs (8 atoms, 36 k-points): 27 s (bands at 60 k-points) and 35 s (bands at 120 k-points) on 4 vCPUs (Intel Xeon).", "r²SCAN+SOC single point with band energies (8 atoms, 36 k-points, with a search for the band edges over many further k-points): 15 s on 16 vCPUs (AMD EPYC).", "Together these used 14 vCPU-minutes.", "Of these, the runs added for a study of the band edges with spin–orbit coupling (methods run: r²SCAN, r²SCAN+SOC) used 11 vCPU-minutes.", "A calculation may also rest on runs that weren't added for it."]}}